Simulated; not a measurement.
{"formula": "Y2PdGa", "space_group": "Amm2", "property": "orbital make-up of the electronic states", "method": {"name": "r²SCAN, with Löwdin's projections of the states", "program": "our DFT code", "known_error": "In our tests on 61 crystals, our DFT code and VASP agreed within 0.05 eV on a centre and 1 point on a share nine times in ten, but another choice of orbitals often changes a share by 10 to 60% of itself, and typically moves a centre by 0.1 eV, or by 0.3 for an early metal's d and 0.7 for a metal's p."}, "notes": ["Our DFT code projects the states on free atoms' orbitals, made orthogonal by Löwdin's method, and our own script averages over energy, so counts and shares are approximate.", "A shell's centre is the mean energy of the middle 80% of its filled states, over all its element's atoms, and its marks are the means around their 10% and 90% points. Its count includes its share of the bonds, so a formally empty shell has one too.", "Energies are from the Fermi level, and states are counted down to −12 eV, or −17 for Y 4d, Ga 4s and Ga 4p. A shell may have gaps between its marks, so its centre is a mean and needn't be a level. Weight in a distant band can pull a mark far out, and the centre too.", "Densities of states are of both spins, and are converged to about 5%, except beside narrow peaks and in dips. Those at the Fermi level are averaged over about 0.1 eV, so beside a steep edge they take in its tail.", "The rest of the states lies in shells that aren't named, such as most elements' outer s, or in no orbital, as between the atoms. Most metals' empty p shells aren't projected on, so their neighbours' counts and shares take in part of that weight.", "The d shell of Y is wide enough to take in part of the neighbours' states, so its weight in the filled states and at the Fermi level can be too high."], "values": {"filled_shells": {"Y 4d": {"electrons_per_atom": 1.9, "centre_eV": -1.86, "lower_mark_eV": -4.9, "upper_mark_eV": -0.2}, "Pd 4d": {"electrons_per_atom": 9.2, "centre_eV": -3.33, "lower_mark_eV": -3.8, "upper_mark_eV": -2.5}, "Ga 4s": {"electrons_per_atom": 1.2, "centre_eV": -6.3, "lower_mark_eV": -7.4, "upper_mark_eV": -2.5}, "Ga 4p": {"electrons_per_atom": 2.5, "centre_eV": -1.8, "lower_mark_eV": -3.9, "upper_mark_eV": -0.2}}, "states_at_the_fermi_level_per_eV_per_atom": 0.67, "mean_states_per_eV_per_atom_in_ranges_from_the_fermi_level": {"−1.5 to 0 eV": 0.67, "−0.3 to 0 eV": 0.94, "0 to 0.3 eV": 0.6, "0 to 1.5 eV": 0.77}, "shares_at_the_fermi_level_percent": {"Y 4d": 57, "Ga 4p": 26, "Pd 4d": 5, "Ga 4s": 1, "the rest": 11}, "states_at_the_fermi_level_per_eV_per_atom_of_its_element": {"Y 4d": 0.76, "Pd 4d": 0.15, "Ga 4s": 0.02, "Ga 4p": 0.71}}, "structure": {"cell": {"a": 4.469, "b": 3.745, "c": 11.031}, "sites": [["Y", "2a", 0, 0, 0], ["Y", "2b", 0.5, 0, 0.2809], ["Pd", "2a", 0, 0, 0.7136], ["Ga", "2b", 0.5, 0, 0.5618]], "relaxed_in": "r²SCAN", "starting_structure": "a calculated one from the Open Quantum Materials Database"}, "ground_state": {"method": "r²SCAN", "program": "our DFT code", "energy_above_hull_meV_per_atom": 46, "magnetic_order": "none"}, "notes_on_the_results": {"notes": ["Within 1.5 eV of the Fermi level the density of states, per eV and atom and averaged over about 0.1 eV, is highest (1.06) at −0.20 eV. Within 1.5 eV of the Fermi level it is lowest (0.47) at −1.25 eV."]}, "run_times": {"this_property": ["Our DFT code, r²SCAN single point with density of states (4 atoms, 800 k-points, 5,415-point k-mesh for the density of states): 27 s on 16 vCPUs (AMD EPYC)."]}}